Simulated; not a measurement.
{"formula": "Cd4GeS6", "space_group": "Cc", "property": "electric field gradients and quadrupole couplings", "method": {"name": "r²SCAN", "program": "dft", "known_error": "In our tests on 74 crystals, 83 quadrupole couplings of various elements lay typically 10% from the measured ones, and within 25% four times in five, though small ones can be far off."}, "notes": ["The gradients are for atoms at rest. Vzz is the tensor's principal value of largest size. A coupling is the size of eQVzz/h, for the isotope's tabulated quadrupole moment Q (Stone, IAEA, INDC(NDS)-0833, 2021). A site's number counts its element's sites in the structure's order.", "The remaining notes are on the crystal's structure and ground state.", "The gap in r²SCAN is typically 20 to 30% too narrow, by our tests."], "values": {"sites": {"Cd1": {"Vzz_1e21_V_per_m2": 4.11, "asymmetry": 0.29}, "Cd2": {"Vzz_1e21_V_per_m2": 7.48, "asymmetry": 0.41}, "Cd3": {"Vzz_1e21_V_per_m2": 6.11, "asymmetry": 0.58}, "Cd4": {"Vzz_1e21_V_per_m2": 6.63, "asymmetry": 0.69}, "Ge": {"Vzz_1e21_V_per_m2": 1.98, "asymmetry": 0.74, "isotope": "73Ge", "quadrupole_coupling_size_MHz": 9.39, "highest_NQR_line_MHz": 1.49}, "S1": {"Vzz_1e21_V_per_m2": 9.25, "asymmetry": 0.56, "Vzz_axis": "towards a neighbouring Ge", "isotope": "33S", "quadrupole_coupling_size_MHz": 15.5, "highest_NQR_line_MHz": 8.15}, "S2": {"Vzz_1e21_V_per_m2": 11.5, "asymmetry": 0.6, "Vzz_axis": "towards a neighbouring Ge", "isotope": "33S", "quadrupole_coupling_size_MHz": 19.3, "highest_NQR_line_MHz": 10.2}, "S3": {"Vzz_1e21_V_per_m2": 10.1, "asymmetry": 0.54, "Vzz_axis": "towards a neighbouring Ge", "isotope": "33S", "quadrupole_coupling_size_MHz": 17.0, "highest_NQR_line_MHz": 8.9}, "S4": {"Vzz_1e21_V_per_m2": 2.32, "asymmetry": 0.69, "Vzz_axis": "at 49° to its shortest bond (to Cd)", "isotope": "33S", "quadrupole_coupling_size_MHz": 3.89, "highest_NQR_line_MHz": 2.09}, "S5": {"Vzz_1e21_V_per_m2": 11.4, "asymmetry": 0.66, "Vzz_axis": "towards a neighbouring Ge", "isotope": "33S", "quadrupole_coupling_size_MHz": 19.1, "highest_NQR_line_MHz": 10.2}, "S6": {"Vzz_1e21_V_per_m2": 2.63, "asymmetry": 0.72, "Vzz_axis": "at 69° to its shortest bond (to Cd)", "isotope": "33S", "quadrupole_coupling_size_MHz": 4.41, "highest_NQR_line_MHz": 2.39}}}, "structure": {"cell": {"a": 12.467, "b": 7.164, "c": 12.503, "beta": 110.17}, "sites": [["Cd", "4a", 0, 0.0803, 0], ["Cd", "4a", 0.1339, 0.3005, 0.3445], ["Cd", "4a", 0.3177, 0.3871, 0.6916], ["Cd", "4a", 0.3448, 0.1065, 0.0029], ["Ge", "4a", 0.068, 0.229, 0.7542], ["S", "4a", 0.1139, 0.4796, 0.6752], ["S", "4a", 0.1413, 0.0199, 0.2041], ["S", "4a", 0.1431, 0.273, 0.9399], ["S", "4a", 0.3228, 0.2454, 0.5067], ["S", "4a", 0.381, 0.2635, 0.1994], ["S", "4a", 0.4497, 0.2754, 0.8858]], "relaxed_in": "r²SCAN", "starting_structure": "a measured one from the Crystallography Open Database"}, "ground_state": {"method": "r²SCAN", "program": "dft", "energy_above_hull_meV_per_atom": 1, "magnetic_order": "none"}, "notes_on_the_results": {"notes": ["By Löwdin's projections, S2's p orbital along the axis of Vzz holds 1.36 electrons, and the two across it 1.77 each on average; S3's p orbital along the axis of Vzz holds 1.37 electrons, and the two across it 1.76 each on average; S5's p orbital along the axis of Vzz holds 1.36 electrons, and the two across it 1.76 each on average. These counts move charge from anions to cations, so they compare only between sites with like neighbours, and to about 0.03 electron. In our tests such counts followed large changes of a gradient, but not always those of about 10%."]}, "run_times": {"this_property": ["r²SCAN single point with electric field gradients (22 atoms, 81 k-points): 22 s on 16 vCPUs (AMD EPYC).", "r²SCAN single point (22 atoms, 81 k-points): 25 s on 16 vCPUs (AMD EPYC).", "Together these used 13 vCPU-minutes."]}}